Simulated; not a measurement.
{"formula": "Mg2Ga2Al3", "space_group": "Cmmm", "property": "Bader charges", "method": {"name": "r²SCAN, with Bader's analysis of the density", "program": "our DFT code", "known_error": "In our tests on over 100 crystals, our DFT code's and VASP's mean charges of an element differed by 0.01 e in the median, and by about 0.3 e at most, in perchlorates, where our DFT code's match a calculation with all the electrons."}, "notes": ["Sites are numbered by element in the order of the structure's list, and are given only where an element's atoms differ by 0.05 e or more.", "A Bader charge is not an oxidation state: in a salt it's usually smaller, and in an alloy it also counts how the atoms share the space.", "Our own script averages the atoms' charges, and gives any maximum of the density on a bond between two like atoms of a non-metal or metalloid to those atoms.", "Electrons between the atoms, as in an electride, count as an atom's unless the density has a maximum there."], "values": {"mean_charges_e": {"Mg": 1.54, "Ga": -1.08, "Al": -0.31}, "charges_of_unlike_sites_e": {"Al1": -0.2, "Al2": -0.36}, "mean_basin_volumes_Å3": {"Mg": 6.3, "Ga": 24.7, "Al": 20.4}}, "structure": {"cell": {"a": 4.117, "b": 19.847, "c": 3.014}, "sites": [["Mg", "4i", 0, 0.1487, 0], ["Ga", "4j", 0, 0.2905, 0.5], ["Al", "2a", 0, 0, 0], ["Al", "4j", 0, 0.4315, 0.5]], "relaxed_in": "r²SCAN", "starting_structure": "a calculated one from the Alexandria database"}, "ground_state": {"method": "r²SCAN", "program": "our DFT code", "energy_above_hull_meV_per_atom": 73, "magnetic_order": "none"}, "run_times": {"this_property": ["Our DFT code, r²SCAN single point with Bader charges (7 atoms, 720 k-points): 29 s on 4 vCPUs (Intel Xeon)."]}}